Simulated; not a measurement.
{"formula": "ScRhIrIn", "space_group": "F-43m", "property": "Mössbauer parameters", "of": {"nucleus": "193Ir"}, "method": {"name": "r²SCAN", "program": "dft", "known_error": "In our tests its isomer shifts missed 7 measured ones by 0.12 mm/s on average, of a range of 2.5, but none was in an alloy."}, "notes": ["The parameters are for atoms at rest. They are calculated with harder PAW data than usual. Velocities are for the γ ray of 73 keV.", "The isomer shift is against Ir metal, from the density at the nucleus by a straight line that is fitted to the measured shifts of 7 sites. So few sites make the known error itself unsure, and five of them are complex ions, which we calculated in salts of our own choice.", "The values leave out spin–orbit coupling."], "structure": {"cell": {"a": 6.407}, "sites": [["Sc", "4a", 0, 0, 0], ["Rh", "4c", 0.25, 0.25, 0.25], ["Ir", "4d", 0.75, 0.75, 0.75], ["In", "4b", 0.5, 0.5, 0.5]], "relaxed_in": "r²SCAN", "starting_structure": "a calculated one from the Open Quantum Materials Database"}, "values": {"sites": {"Ir": {"isomer_shift_mm_per_s": -0.44, "quadrupole_splitting_mm_per_s": 0}}}, "ground_state": {"method": "r²SCAN", "program": "dft", "energy_above_hull_meV_per_atom": 0, "magnetic_order": "none"}, "notes_on_the_results": {"notes": ["By Löwdin's projections, Ir's d orbitals hold 8.20 electrons. These counts move charge from anions to cations, so they compare only between sites with like neighbours, and to about 0.03 electron."]}, "run_times": {"this_property": ["r²SCAN single point with electric field gradients, 2 runs (4 atoms, 800 eV cutoff): 52 s (18×18×18 k-mesh) and 1.7 min (25×25×25 k-mesh) on 4 vCPUs (AMD EPYC).", "r²SCAN single point (4 atoms, 15×15×15 k-mesh): 13 s on 4 vCPUs (AMD EPYC).", "Together these used 11 vCPU-minutes."]}}